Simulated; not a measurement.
{"formula": "NiPt2Cu", "space_group": "P4/mmm", "property": "magnetic ground state among collinear orders", "method": {"name": "r²SCAN", "program": "dft", "known_error": "On metals of V to Ni other than oxides and halides in our tests, it told rightly whether a magnet has a net moment or is an antiferromagnet in 82 of 96, made strong magnets' net moments 14% too large on average, and gave moments to 13 of 22 that have no magnetic order. Its competing phases and elements may have used any of our builds. Put on one zero, their energies agreed within 0.13 meV per atom in nine of ten, but about one magnetic run in fifty ended in another state."}, "notes": ["The moments are spins alone, and a site's is that within a sphere whose radius is about 0.4 of its atom's shortest bond.", "The values with spin–orbit coupling rest on a further run, with no atom moved and the spins started along c. All the others leave it out.", "Moments that are too large can reverse the polarisation's sign, as they do in iron.", "In our tests r²SCAN made most magnetic metals' net moments too large, a few by over half. A weak moment can be several times too large, and even a large one may not be real."], "caution": "Some of these results are doubtful; see the notes after them.", "structure": {"cell": {"a": 3.862, "c": 3.566}, "sites": [["Ni", "1a", 0, 0, 0], ["Pt", "2e", 0, 0.5, 0.5], ["Cu", "1c", 0.5, 0.5, 0]], "relaxed_in": "r²SCAN", "starting_structure": "a calculated one from the Alexandria database"}, "values": {"magnetic_order": "ferromagnetic", "kind_of_order_is_decided_in_this_method": true, "net_moment_μB_per_formula_unit": 1.37, "magnetisation_T": 0.3, "site_moments_μB": {"Ni": 0.94, "Pt": 0.23, "Cu": 0.03}, "spin_polarisation_at_fermi_level_percent": -37, "with_spin_orbit": {"sizes_of_spin_moments_μB": {"Ni": 0.92, "Pt": 0.22}, "net_spin_moment_μB_per_formula_unit": 1.32}, "without_it_on_the_same_k_points": {"sizes_of_spin_moments_μB": {"Ni": 0.94, "Pt": 0.23}, "net_spin_moment_μB_per_formula_unit": 1.35}, "list_of_orders": [{"order": "parallel spins", "energy_meV_per_magnetic_atom": 0}, {"order": "spins opposed in half of the Ni–Ni pairs at 3.59 Å and none at 3.85 Å", "energy_meV_per_magnetic_atom": 18.5}, {"order": "spins opposed in all of the Ni–Ni pairs at 3.59 Å and none at 3.85 Å", "energy_meV_per_magnetic_atom": 21}, {"order": "spins opposed in none of the Ni–Ni pairs at 3.59 Å and all at 3.85 Å", "energy_meV_per_magnetic_atom": 28}]}, "ground_state": {"method": "r²SCAN", "program": "dft", "energy_above_hull_meV_per_atom": 24}, "notes_on_the_results": {"notes": ["By their coarse meshes of k-points, the list's energies can be several meV off.", "The polarisation is averaged over about 0.1 eV, and is negative since it favours the minority spin.", "This is the lowest state found from eight collinear starts. The list's distances and energies, per Ni, are from rougher runs with fewer k-points, on the structure relaxed from parallel spins. With the two compared states relaxed and with the full k-points, the best other state (spins opposed in all of the pairs at 3.59 Å and none at 3.85 Å) lies 5.4 meV per Ni higher. The list leaves out further states, from +41 up."]}}